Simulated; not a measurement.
{"formula": "BiNbO4", "space_group": "I4_1/a", "property": "Seebeck coefficient against doping and temperature", "of": {"carriers": "holes"}, "method": {"name": "Boltzmann equation at a constant relaxation time, on HSE06's bands with spin–orbit coupling, as our own script fitted them to its levels and r²SCAN's", "program": "The DFT code and BoltzTraP2 26.3.1", "known_error": "In our only tests with gaps over 1 eV in r²SCAN, on three oxides and TiCoSb, whose gaps reach 2.2 eV, it fell short of all 14 measured coefficients, typically by a third."}, "notes": ["BoltzTraP2 interpolated the bands from 332 k-points that symmetry leaves distinct, and misses further points near the edges by about 2 meV.", "Each mass is that of one parabolic band with as many holes and the same conductivity or Seebeck coefficient.", "The values without an axis are for grains of all orientations side by side.", "While one sign of carrier conducts, the coefficient depends on how the relaxation time changes with energy, and not on its length. The second set of values has scattering in proportion to the density of states, which in doped crystals missed measurements by more, nearly always falling short, and sometimes had the wrong sign.", "Doping only moves the Fermi level in the static crystal's bands, which is crude at 10²¹ per cm³. Phonon drag and polarons are left out, and whether the crystal can be so doped or so heated isn't calculated.", "The remaining notes are on the crystal's structure and ground state.", "With spin–orbit coupling a gap in r²SCAN is usually too narrow, so it needn't be nearer the real one than the gap without."], "caution": "Some of these results are doubtful; see the notes after them.", "values": {"net_doping_per_cm3": [1e+18, 1e+19, 1e+20, 1e+21], "seebeck_coefficient_microvolt_per_K": {"300 K": [663, 465, 269, 91], "600 K": [736, 538, 341, 150], "900 K": [777, 578, 380, 186]}, "seebeck_coefficient_with_scattering_by_density_of_states_microvolt_per_K": {"300 K": [624, 426, 236, 91], "600 K": [718, 520, 324, 139], "900 K": [761, 563, 365, 173]}, "seebeck_coefficient_by_axis_microvolt_per_K": {"a": {"300 K": [664, 466, 270, 93], "600 K": [738, 540, 342, 152], "900 K": [778, 580, 382, 187]}, "c": {"300 K": [650, 452, 255, 75], "600 K": [715, 517, 319, 128], "900 K": [754, 555, 357, 164]}}, "conductivity_over_relaxation_time_1e18_per_ohm_m_s": {"300 K": [0.021, 0.2, 2.0, 18], "600 K": [0.018, 0.18, 1.8, 17], "900 K": [0.018, 0.17, 1.7, 17]}, "conductivity_over_relaxation_time_by_axis_1e18_per_ohm_m_s": {"a": {"300 K": [0.028, 0.28, 2.8, 25], "600 K": [0.026, 0.26, 2.6, 24], "900 K": [0.025, 0.25, 2.5, 24]}, "c": {"300 K": [0.0049, 0.049, 0.48, 3.7], "600 K": [0.0038, 0.038, 0.38, 3.2], "900 K": [0.0033, 0.033, 0.32, 2.9]}}, "fermi_level_below_the_valence_band_top_eV": {"300 K": [-0.14, -0.08, -0.01, 0.08], "600 K": [-0.33, -0.21, -0.09, 0.07], "900 K": [-0.53, -0.35, -0.17, 0.04]}, "conductivity_mass_in_electron_masses": {"300 K": [1.4, 1.4, 1.4, 1.6], "600 K": [1.5, 1.5, 1.5, 1.6], "900 K": [1.6, 1.6, 1.6, 1.7]}, "seebeck_mass_in_electron_masses": {"300 K": [3.7, 3.7, 3.7, 3.2], "600 K": [3.3, 3.3, 3.3, 3.1], "900 K": [3.0, 3.0, 3.0, 2.8]}, "highest_power_factor_over_relaxation_time_1e10_W_per_m_K2_s": {"300 K": 19, "600 K": 39, "900 K": 59}, "doping_at_that_power_factor_per_cm3": {"300 K": 4e+20, "600 K": 9e+20, "900 K": 1e+21}, "seebeck_coefficient_at_that_power_factor_microvolt_per_K": {"300 K": 166, "600 K": 162, "900 K": 186}, "gap_of_these_bands_eV": 3.69}, "structure": {"origin_choice": 2, "cell": {"a": 5.322, "c": 11.342}, "sites": [["Bi", "4a", 0, 0.25, 0.125], ["Nb", "4b", 0, 0.25, 0.625], ["O", "16f", 0.1703, 0.0058, 0.7129]], "relaxed_in": "r²SCAN", "starting_structure": "a calculated one from the Open Quantum Materials Database"}, "ground_state": {"method": "r²SCAN", "program": "dft", "energy_above_hull_meV_per_atom": 25, "magnetic_order": "none"}, "notes_on_the_results": {"notes": ["The bands are r²SCAN's, corrected by a fit to HSE06's own levels at 38 k-points. Near the edges the fit misses a point that is left out of it by about 1 meV, on average.", "The bands have a gap of 3.69 eV, against a gap of 2.96 eV in r²SCAN with spin–orbit coupling.", "Within 0.3 eV of their top, the valence bands have maxima at a point near k = (0.42, 0.39, 0) (4 valleys). Here k is in the reciprocal axes of the conventional cell. Valleys with a barrier of under 15 meV between them count as one.", "The highest power factor is sought among the dopings of 10¹⁷ to 10²¹ per cm³ that give the coefficient the carriers' own sign, and leave the Fermi level within 0.5 eV of the gap. At 900 K it is still rising at one of those limits.", "The remaining notes are on the crystal's structure and ground state.", "The crystal lies 25 meV per atom above another structure of this formula, a measured one (COD 1532718) in space group Pnna.", "Without spin–orbit coupling, a wide gap in r²SCAN of an oxide of Bi is typically within about 10% of the measured edge of absorption."]}, "run_times": {"this_property": ["r²SCAN+SOC single point with band energies, 7 runs (12 atoms, 75 k-points): from 7 s (bands at 39 k-points) to 24 s (bands at 104 k-points) on 16 vCPUs, summing to 86 s.", "Gaussian-process model of a hybrid's correction to the bands, 3 runs: 1 s each on 4 vCPUs (Intel Xeon), summing to 3 s.", "HSE06+SOC single point with band energies, 2 runs (12 atoms, 32 k-points, light settings): 42 s (bands at 12 k-points) and 49 s (bands at 18 k-points) on 16 vCPUs (AMD EPYC).", "BoltzTraP2, band interpolation and Boltzmann transport (12 atoms, 6 bands, 332 irreducible k-points): 5 s on 4 vCPUs (Intel Xeon).", "BoltzTraP2, band interpolation and search for valleys (12 atoms, 6 bands, 332 irreducible k-points): 3 s on 4 vCPUs (Intel Xeon).", "Together these used 48 vCPU-minutes."]}}